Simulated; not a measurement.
{"formula": "BaSnBi", "space_group": "Cmcm", "property": "Mössbauer parameters", "of": {"nucleus": "119Sn"}, "method": {"name": "r²SCAN+rVV10", "program": "dft", "known_error": "In our tests its isomer shifts missed 27 measured ones by 0.12 mm/s on average, and its splittings were typically a quarter off, and too large for tin(II)."}, "notes": ["The parameters are for atoms at rest. Velocities are for the γ ray of 23.87 keV. The splitting has the sign of eQVzz, for the excited level's tabulated quadrupole moment Q of −132 mb (Stone, IAEA, INDC(NDS)-0833, 2021).", "The isomer shift is against CaSnO₃ or SnO₂, from the density at the nucleus by a straight line that is fitted to the measured shifts of 27 sites. How well it ranks similar crystals hasn't been tested.", "Spin–orbit coupling is left out, which can move the gradients at and beside Sn and Bi. In our tests it moved some heavy elements' by next to nothing, and Bi's in Bi₂Se₃ by over half."], "values": {"sites": {"Sn": {"isomer_shift_mm_per_s": 2.74, "quadrupole_splitting_mm_per_s": 1.75, "Vzz_1e21_V_per_m2": -21.0, "asymmetry": 0.18, "Vzz_axis": "at 82° to its shortest bond (to Bi)"}}}, "structure": {"cell": {"a": 4.859, "b": 12.539, "c": 6.942}, "sites": [["Ba", "4c", 0, 0.3215, 0.25], ["Sn", "4a", 0, 0, 0], ["Bi", "4c", 0, 0.6108, 0.25]], "relaxed_in": "r²SCAN+rVV10", "starting_structure": "a calculated one from the Alexandria database"}, "ground_state": {"method": "r²SCAN+rVV10", "program": "dft", "energy_above_hull_meV_per_atom": 57, "magnetic_order": "none"}, "notes_on_the_results": {"notes": ["By Löwdin's projections, Sn's valence shell holds 1.63 s and 2.38 p electrons, of which the p orbital along the axis of Vzz holds 1.00 electrons, and the two across it 0.69 each on average. These counts move charge from anions to cations, so they compare only between sites with like neighbours, and to about 0.03 electron. In our tests such counts followed large changes of a gradient, but not always those of about 10%. In a few test crystals an s electron was worth about +3.6 mm/s of shift, and a p electron −0.4."]}, "run_times": {"this_property": ["r²SCAN+rVV10 single point with electric field gradients, 2 runs (6 atoms): 11 s (900 k-points) and 17 s (1,920 k-points) on 16 vCPUs (AMD EPYC).", "r²SCAN+rVV10 single point (6 atoms, 400 k-points): 35 s on 4 vCPUs (AMD EPYC).", "Together these used 9.8 vCPU-minutes."]}}